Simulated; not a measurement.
{"series": "The intrinsic stacking fault on (1 1 1) in fcc Al(1−x)Zn(x)", "what_changes": "the composition", "about": "These values are gathered from the members' own records, and the series may have further members that aren't given here. A pair of members is compared in the methods that have both. The methods disagree on it if two put it in opposite orders, each by more than any stated margin, and it's otherwise too close to tell if one is within that margin. Signs are counted likewise. A percentage is null where the mean size is within the margin. Agreement between methods doesn't show that they're right.", "quantities": [{"quantity": "the fault's energy, in mJ/m²", "methods_and_checks": ["r²SCAN relaxed a member in the DFT code, with plane waves and PAW, and any other functional is a single point on that structure, scaled to its own volume but for HSE06 and TASK. The changes from the pure host missed their check against six measured alloys, of Cu, Ag, Ni and Ge. All fell, as measured, but five fell too far, and the median error was 91% (19 mJ/m²). In Cu that can take the energy below zero, where the measured ones stay positive. The one semiconductor was GeSi, whose measured change is within its own error. Real alloys needn't be random."], "members": [{"member": "x = 0", "r2SCAN": 160.0, "PBEsol": 127.0, "RPBE": 118.0}, {"member": "x = 0.083", "note": "Its 3 quasirandom cells span 0.3 mJ/m².", "r2SCAN": 187.0, "PBEsol": 146.0, "RPBE": 132.0}, {"member": "x = 0.167", "note": "Its 3 quasirandom cells span 1.8 mJ/m².", "r2SCAN": 186.0, "PBEsol": 152.0, "RPBE": 136.0}, {"member": "x = 0.333", "note": "Its 3 quasirandom cells span 4.1 mJ/m².", "r2SCAN": 185.0, "PBEsol": 170.0, "RPBE": 148.0}], "agreement": {"margin": 3.0, "all methods": {"on_each_member's_sign": {"agree": 4, "disagree": 0}, "on_each_pair's_order": {"agree": 3, "disagree": 0, "too_close_to_tell": 3}}, "PBEsol against r2SCAN": {"on_each_member's_sign": {"agree": 4, "disagree": 0}, "on_each_pair's_order": {"agree": 3, "disagree": 0, "too_close_to_tell": 3}, "mean_difference": -30.8, "mean_absolute_difference_as_percent_of_the_mean_size": 17.1, "mean_absolute_difference_in_changes_between_members_as_percent_of_their_mean_size": 96.3}, "RPBE against r2SCAN": {"on_each_member's_sign": {"agree": 4, "disagree": 0}, "on_each_pair's_order": {"agree": 3, "disagree": 0, "too_close_to_tell": 3}, "mean_difference": -46.0, "mean_absolute_difference_as_percent_of_the_mean_size": 25.6, "mean_absolute_difference_in_changes_between_members_as_percent_of_their_mean_size": 75.6}}}]}